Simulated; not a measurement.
{"formula": "Rb2TbScTe4", "space_group": "P2/m", "property": "point defect", "of": {"defect": "Zr on Tb's site"}, "method": {"name": "r²SCAN+rVV10 supercell at one k-point, searched from several starting structures in PBEsol, corrected for its size, and set against HSE06's band edges", "program": "VASP 6.6.1, with our DFT code for the band edges and the permittivity, and pydefect 0.10.1 for the correction"}, "notes": ["Charges from +1 to −3 were calculated, in a supercell of 48 atoms whose images lie 9.8 Å apart. There, at one mean-value k-point, away from Γ, VASP relaxed 20 defect structures with PBEsol, and then, with r²SCAN+rVV10, the best at each charge that the defect held. A relaxation stops, often at its first step in the second functional, once it is predicted to gain under 4 meV more in the first or 8 meV in the second, and that gain is counted. One that runs out of steps may have up to 50 meV left. The size correction (after Kumagai and Oba) uses a static permittivity of 7.8 to 15.7 by axis.", "Where Zr has a partly filled d or f shell, its levels are less sure, since r²SCAN misplaces such a shell.", "The remaining notes are on the crystal's structure and ground state.", "Tb is calculated as trivalent, with its 4f electrons held in the core, so their moment and levels are left out. Its PAW file is pslibrary's, regenerated with an added f projector that was set by agreement with VASP.", "The gap in r²SCAN+rVV10 is typically 20 to 30% too narrow, by our tests."], "caution": "Some of these results are doubtful; see the notes after them.", "structure": {"cell": {"a": 7.626, "b": 4.399, "c": 8.792, "beta": 106.77}, "sites": [["Rb", "1a", 0, 0, 0], ["Rb", "1e", 0.5, 0.5, 0], ["Tb", "1f", 0, 0.5, 0.5], ["Sc", "1g", 0.5, 0, 0.5], ["Te", "2m", 0.2438, 0, 0.6996], ["Te", "2n", 0.2789, 0.5, 0.3059]], "relaxed_in": "r²SCAN+rVV10", "starting_structure": "a calculated one from the Alexandria database"}, "values": {"host_band_gap_eV": 1.72, "stable_charges": [1, 0, -1], "transition_levels": [{"charges": "+1/0", "above_valence_band_eV": 1.17, "below_conduction_band_eV": 0.55}, {"charges": "0/-1", "above_valence_band_eV": 1.64, "below_conduction_band_eV": 0.08}], "formation_energy_with_fermi_level_at_valence_band_top_eV": {"+1": -0.95, "0": 0.22, "-1": 1.86, "-2": 3.81}, "formation_energy_with_fermi_level_in_mid_gap_eV": -0.09, "growth_for_these_energies": {"favours_the_defect": "most", "chemical_potentials_from_elements_at_0_K_eV": {"Zr": -0.81, "Tb": -2.71}, "in_equilibrium_with": ["the phases into which the crystal would decompose, in its place", "solid RbTbTe₂ (structure by analogy)", "solid Rb₄ZrTe₄ from Alexandria", "solid RbZr₆Te₈ (structure by analogy)", "solid Rb₂ZrTe₃ from the Materials Project"]}, "unpaired_electrons_outside_4f_shells": {"+1": 0, "0": 1, "-1": 2}, "capture_of_a_carrier": {"charge_before": 0, "captures": "hole", "zero_phonon_line_eV": 1.17, "relaxation_energy_eV": 0.25, "mean_phonon_energy_meV": 20, "huang_rhys_factor": 12.7, "classical_barrier_to_nonradiative_capture_eV": 0.85, "emission_peak_if_radiative_eV": 0.92, "emission_width_at_300_K_eV": 0.27}}, "ground_state": {"method": "r²SCAN+rVV10", "program": "our DFT code", "energy_above_hull_meV_per_atom": 8, "magnetic_order_without_4f_moments": "none"}, "notes_on_the_results": {"notes": ["Aligned by the mean electrostatic potential, HSE06's valence-band top lies 0.19 eV below r²SCAN+rVV10's, and its conduction-band bottom 0.24 eV above r²SCAN+rVV10's, whose gap is 1.28 eV with the supercell's settings. Spin–orbit coupling is left out, and may narrow that gap by up to a few tenths of an eV. The 4f electrons of Tb are held in the core, so any band edge, level or trapping that they would bring is left out. Unless it is said below, a deep level stays put while those edges move, so its depth changes by that edge's shift.", "At a charge of +1, it has 6 Te at 2.94 Å, where Tb had 6 Te at 3.08 Å. At a charge of 0, with one unpaired electron and 73% of the atoms' spin on one Zr, it has 6 Te at 2.99 to 3.02 Å, where Tb had 6 Te at 3.08 Å. At a charge of −1, with two unpaired electrons and 54% of the atoms' spin on one Zr, it has 6 Te at 3.01 to 3.04 Å, where Tb had 6 Te at 3.08 Å.", "These energies put the crystal 8 meV per atom above its competing phases of other formulas, which is within the functional's error, so it is taken as level with them, which narrows the chemical potentials' range or fixes them.", "At a charge of 0 the defect can capture a hole from the valence-band top, which frees 1.17 eV. The atoms then move, by 2.1 amu^½ Å in mass-weighted distance, and give 0.25 eV to phonons, so the emission peaks at 0.92 eV. Of that relaxation, 0.12 eV is the correction for the cell's size, mostly for the ions' polarisation beyond it. The motion and its forces are only those within the cell. By the forces that set off that motion, the phonons' mean energy is 20 meV, and so the Huang–Rhys factor is 13. That makes the band 0.16 eV wide at half its height in the cold, and 0.27 eV at 300 K. The two states' parabolas cross 0.85 eV up, which is the classical barrier to capture without light. Any error in HSE06's gap passes into these energies. Stiff modes rule the phonons' mean energy, so the Huang–Rhys factor is a lower bound. This isn't the light of a transition within Zr's own d or f shells, which wasn't calculated. In our tests in GaN, this method's emission peaks were 0.15 to 0.9 eV too low.", "With the Fermi level at the valence-band top, the formation energy is 7.25 eV at a charge of −3. By these runs that charge is never stable, and in a larger cell the defect may not keep it.", "With the Fermi level less than 0.95 eV above the valence-band top its energy is below zero, so it would form until it had pushed the Fermi level back.", "At a charge of −2, where it isn't stable, the last carriers may be the band's own, which only so small a cell holds near the defect. The level (0/−1) lies inside r²SCAN's own conduction band, and would leave the gap if it moved with that edge to HSE06's. The level (0/−1) lies so near the conduction-band bottom that the charge −1 may not be stable. Each charge's spin was chosen at a k-point that splits degenerate levels, and in PBEsol unless another came close there, so a higher one may be the true one. Only the nearest neighbours are listed, so longer bonds may be left out."], "on_the_method": {"known_error": "Twenty donors' levels were 0.15 eV from measured ones on average, but the seven deeper than 0.1 eV were 0.4 off and the worst 1.4; formation energies were 0.5 eV off for Schottky and Frenkel pairs, nearly all in halides, and a like calculation of neutral oxygen vacancies was 0.8 eV off."}}, "run_times": {"this_property": ["Our DFT code, r²SCAN single point, 2 runs (8 atoms): 7 s (36 k-points) and 17 s (140 k-points) on 4 vCPUs (Intel Xeon).", "Our DFT code, r²SCAN single point with band energies (8 atoms, 36 k-points, bands at 96 k-points): 14 s on 16 vCPUs (Intel Xeon).", "Our DFT code, r²SCAN single point with band energies, 2 runs (8 atoms): 12 s (36 k-points, bands at 21 k-points) and 13 s (72 k-points, bands at 4 k-points) on 4 vCPUs (Intel Xeon).", "Our DFT code, HSE06 single point with band energies (8 atoms, 48 k-points, bands at 1 k-point): 1.9 min on 16 vCPUs (Intel Xeon).", "Our DFT code, r²SCAN DFPT Γ-point phonons, permittivity and Born charges with their ground state (8 atoms, 80 k-points, 384-point k-mesh for the field's response in a reduced basis, 672-point k-mesh for the sum of the electric susceptibility): 9.0 min on 16 vCPUs (Intel Xeon).", "pydefect, finite-size charge corrections, 31 runs: 2 to 5 s each on 4 vCPUs (AMD EPYC), summing to 86 s.", "Its runs, timed or not, include those on the perfect crystal, and any on an element, but not those behind its hull of competing phases."]}}